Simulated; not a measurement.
{"fragment": "Mo(cyclo[CCHCHCHCH])", "formula": "MoC5H4", "face": "Mo₅Si₃(110)", "about": "Part of a network of reactions for the thermal atomic layer deposition of Mo5Si3 on itself. The slab was cut from the crystal at rev-vdW-DF2's lattice (a = 9.661, c = 4.905 Å), and is 6.8 Å thick, with its lowest 39% of atoms held and Si outermost. In rev-vdW-DF2 it had the lowest surface energy of 18 endings of 3 low-index faces that aren't polar, each in its smallest cell, at chemical potentials midway between those of the film's equilibria with its two neighbouring solids. In rev-vdW-DF2's tests of this slab with Cl, CO and an adatom, a finer k-mesh than the energies' moved an energy of adsorption by up to 0.01 eV (0.7%), a wider cell (where the site was the same) by 0.010 eV (0.5%), and more held layers by 0.11 eV (5.8%), where the percentages are of those energies' mean size.", "method": "Plane-wave PAW DFT. rev-vdW-DF2 made the structures and vibrations, from starts that learned potentials proposed, and r²SCAN+rVV10, optB88-vdW and RPBE are single points on those structures. optB88-vdW is close kin to rev-vdW-DF2, so their agreement shows little, and RPBE has no dispersion, so it binds large fragments too weakly. A star marks what is adsorbed. Each fragment is alone in its cell on a clean face, where a film that grows is crowded and rough. Energies are electronic, with no zero-point energy unless they say so. The slab is Mo30Si24, with its lowest 21 atoms held, in a cell of 1.01 nm² by 25 Å, with a dipole correction. Its k-mesh is 2×2 shifted for structures and 3×3 for energies, which are extrapolated from a Gaussian smearing of 0.2 eV. Each energy had a search for lower electronic states. rev-vdW-DF2's also tested for a magnet, and the other methods have spin only where it found one. Free molecules and solids were relaxed in rev-vdW-DF2 too, in cells and meshes of their own, and each method has one cutoff for them and the slab. Atoms count as bonded within 1.22 times the sum of their covalent radii plus 0.1 Å, and hollows of different stacking aren't told apart. Wavenumbers are with the slab held still, so by the reduced mass the stretch of a bond to one of its atoms is too low, by up to about half where that atom is much the lighter.", "search": "The learned potential PET-MAD relaxed 112 starts, which were made by docking it at random sites. It then tried 96 changes to the lowest. Another learned potential relaxed 144 more starts. DFT relaxed 2 of the proposed structures.", "known_errors": ["Against 9 binding energies of H, O and small molecules on Ru, Rh and Ir, derived from measurements, the mean absolute error was 0.33 eV (29% of the mean size) in rev-vdW-DF2, 0.49 (43%) in r²SCAN+rVV10, 0.33 (29%) in optB88-vdW and 0.29 (25%) in RPBE. In rev-vdW-DF2, all of them were too strong. RPBE's error is mostly that of NH₃ and two alkanes, which it binds too weakly or not at all. In rev-vdW-DF2, 7 differences between them of over 0.2 eV (0.61 on average) were 25% off, and 100% had the right sign. So rev-vdW-DF2 missed our pass mark (0.2 eV and 25%, with differences under 50% off and 85% right in sign). Trends between faces are barely tested. No measured case had a halogen, a precursor or a large ligand, or was on Mo or a compound.", "In all 26 whole reactions that were checked against tabulated enthalpies (of metal halides, carbonyls and RuO₄), all four methods put the way from the gaseous precursor to the film too far uphill, by a mean 1.6 to 1.9 eV a molecule (47% to 57% of the mean size). Their spread doesn't show this error, and how it's shared among the steps is unknown.", "A random 75 early fragments were searched again, about three times as hard and from another seed. In rev-vdW-DF2 that found a state over 0.1 eV lower (3% of a mean formation energy) in 6 of them, by at most 0.8 eV. The larger ones among them had had about 50 to 65 starts on PET-MAD, where later ones have 112."], "first_starts_that_became_something_else_on_PET-MAD": {"Mo(CHCHCHCHC)*": 1, "MoH(cyclo[CCCHCHCH])*": 1}, "formation_energy_eV": {"reaction": "Mo(solid) + 5 CH4(g) → Mo(cyclo[CCHCHCHCH])* + 8 H2(g)", "rev-vdW-DF2": 5.33, "r²SCAN+rVV10": 5.97, "optB88-vdW": 5.39, "RPBE": 6.79, "range": "1.46 eV, 25% of their mean size (0.64 eV without RPBE)", "signs": "agree"}, "in_rev-vdW-DF2": {"bonded": "Mo to 3 Mo and 3 Si; C to 2 Mo; C to 1 Mo", "bonds_to_the_slab_Å": {"Mo1–Si(s)": [2.42, 2.47, 2.57], "Mo1–Mo(s)": [2.59, 2.96, 3.37], "C2–Mo(s)": [2.24, 2.55], "C3–Mo(s)": [2.6]}, "own_bonds_Å": {"Mo1–C2": 2.37, "Mo1–C3": 2.35, "C2–C3": 1.45, "Mo1–C5": 2.32, "C3–C5": 1.45, "Mo1–C7": 2.35, "C5–C7": 1.42, "Mo1–C9": 2.29, "C2–C9": 1.47, "C7–C9": 1.42}, "bader_charge_e": -0.28, "bader_charges_e": {"Mo1": 0.53, "C2": -0.41, "C3": -0.21, "C5": -0.15, "C7": -0.13, "C9": -0.16}, "work_function_eV": {"clean": 4.92, "with_it": 4.3}, "d_band_centre_of_the_bonded_atoms_when_clean_eV": -0.34, "largest_move_of_a_slab_atom_Å": 0.27, "wavenumbers_cm-1": "96 136 173 179 194 211 309 342 379 559 603 767 788 799 809 835 863 981 1000 1042 1071 1129 1247 1286 1353 1384 3059 3098 3133 3150", "poses_and_their_eV_above_it_on_the_structures_mesh": [["Mo to 3 Mo and 3 Si; C to 2 Mo; C to 1 Mo", 0.0], ["Mo to 3 Mo and 3 Si; C to 1 Mo", 0.22]], "structure_Å": "Mo1 0.00 0.00 0.76; C2 -2.33 -0.27 1.05; C3 -1.93 0.94 1.72; H4 -2.37 1.93 1.57; C5 -0.97 0.66 2.77; H6 -0.54 1.40 3.45; C7 -0.82 -0.75 2.83; H8 -0.22 -1.30 3.55; C9 -1.58 -1.32 1.77; H10 -1.66 -2.38 1.57; Mo(s) 0.94 0.49 -2.00; Si(s) -0.61 -1.47 -1.05; Mo(s) -1.58 1.28 -0.83; Mo(s) 2.03 -2.03 -1.00; Si(s) 2.47 0.37 0.14; Si(s) 0.87 2.22 0.10; Mo(s) -3.44 -0.65 -0.86"}, "run_times": ["a search for a fragment's poses with the learned potential PET-MAD (64 atoms): 1,229 s on 16 vCPUs (Intel Xeon).", "relaxations with a learned potential, and not DFT (64 atoms): 26 s on one shared H100.", "rev-vdW-DF2 relaxation of a slab, 3 runs (54 to 64 atoms): 20 to 115 s each on 16 vCPUs (AMD EPYC, Intel Xeon).", "rev-vdW-DF2 single point on a slab, with a search for lower electronic states, 3 runs (54 to 64 atoms): 17 to 250 s each on 16 vCPUs (AMD EPYC, Intel Xeon).", "r²SCAN+rVV10 single point on a slab, with a search for lower electronic states, 2 runs (54 to 64 atoms): 51 to 189 s each on 16 vCPUs (AMD EPYC, Intel Xeon).", "optB88-vdW single point on a slab, with a search for lower electronic states, 2 runs (54 to 64 atoms): 41 to 45 s each on 16 vCPUs (AMD EPYC, Intel Xeon).", "RPBE single point on a slab, with a search for lower electronic states, 2 runs (54 to 64 atoms): 21 to 41 s each on 16 vCPUs (AMD EPYC, Intel Xeon).", "rev-vdW-DF2 force constants of an adsorbate by finite differences in the DFT code, 2 runs (64 atoms): 1,018 to 1,548 s each on 16 vCPUs (Intel Xeon)."]}